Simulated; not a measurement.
{"material": "amorphous SiO₂/largely crystalline HfO₂ with an oxide layer of 75% Ba and 25% Ga", "family": "dipole layers between amorphous silica and largely crystalline hafnia", "design": {"dopant": "Ba", "codopant": "Ga", "share": 25}, "added_cations_1e14_per_cm2": {"Ba": 5.44, "Ga": 1.81}, "method": "Learned potentials made this structure. NEP89 quenched the two films, and PET-MAD relaxed them, and then, with every mass set to 25 u, melted the middle of the stack at 5000 K, held it at 3200 K for 4.5 ps, cooled it to 1400 K in 9 ps and then to 100 K, and relaxed it. r²SCAN at 500 eV (PAW, Γ point, dipole correction) then relaxed it for up to 12 steps, towards 0.12 eV/Å. Atoms tagged 0 stayed where the potentials put them, and those tagged 2 moved as one body. The undoped stacks' and crystalline oxides' values were calculated beforehand in the DFT code, with the same PAW files. A threshold shift is the vacuum step of a blank, which is the same stack with a layer of HfO₂, less this stack's.", "check_against_measurements": "This method missed its check: for six elements, differences between mean shifts were 0.32 V off, where 0.25 was allowed and predicting no change gives 0.44. That supports a large change's direction, and not its size. The other quantities are unchecked. No measured shift was compared for Ba. No measured shift was compared for Ga.", "limits": "There is no silicon channel, gate metal or fixed charge, and the layer was put at the interface by hand. The potentials have no explicit long-range electrostatics. PET-MAD's energies favour large dipoles more than r²SCAN's do, so it probably exaggerates differences between layers. The slab's free faces can set its gap. The melt's height is fixed by an assumed volume for each oxide, which the added thickness mostly repeats.", "note": "This is one small glass. Its step scatters from glass to glass by 0.6 to 1.2 V, depending on the layer, so only the mean of many is a prediction. A state's shares are as the DFT code divides it among the atoms, and another division would give other shares.", "zero_of_the_shifts": "The blank only adds HfO₂ to HfO₂, which should shift nothing, yet its vacuum step lies 0.26 ± 0.05 V from that of the stack with no layer, for an unknown cause. So the zero of these shifts is unsure by about that much, and those from the blank were mostly more negative than the measured ones.", "threshold_shift_of_all_cells_V": {"mean": -0.986, "standard_error": 0.088, "cells": 128, "mean_from_the_stack_with_no_layer": -0.721}, "r2SCAN": {"vacuum_step_hafnia_less_silica_eV": -1.096, "slab_gap_eV": 4.126, "highest_filled_state_shares": {"O": 0.91, "Si": 0.0, "Hf": 0.01, "Ba": 0.05, "Ga": 0.02}, "lowest_empty_state_shares": {"O": 0.39, "Si": 0.0, "Hf": 0.61, "Ba": 0.0, "Ga": 0.0}, "threshold_shift_V": -0.526, "largest_force_left_eV_per_angstrom": 0.2, "dopants": {"Ba": {"effective_coordination_number": 5.54, "oxygen_bond_angstrom": 2.728, "share_of_its_oxygens_on_Si": 0.67, "share_of_its_oxygens_on_Hf": 0.46}, "Ga": {"effective_coordination_number": 4.43, "oxygen_bond_angstrom": 1.917, "share_of_its_oxygens_on_Si": 0.0, "share_of_its_oxygens_on_Hf": 0.9}}, "Si_O_Si_bridges": 42, "oxygens_on_one_Si": 12, "O_O_bonds": 0}, "structure_from_the_learned_potentials": {"cell_angstrom": [10.5, 10.5, 29.0], "elements": "O Si O Si O O O Si Si Si Si O O O O O O O Si O O O O O O O O Si Si O O O Si Si Si Si O O O O O Si O Si Si O O Si O O O Si Si Si O O Si O O O O O O O O O O Si Si O O Si O O O O Hf O Hf O Hf O O O O O O O Hf O O O O Hf O Hf Hf Hf Hf Hf O O O O O O O O Hf Hf O O O O O O O O Hf Hf O O Hf O Hf O O Hf O Hf O Hf O O Hf O Hf O Hf Hf O Hf O O O O O Ba O O O Ga Ba Ga Ba Ba O O Ba Ba O", "tags": "11100011011101111000110011011101001011001111000111100000000100000100000112211211111112122112122122112222121111211122211212222222211211212212112211111111111111111", "positions_angstrom": [[9.522, 7.03, 12.128], [4.074, 2.769, 11.677], [6.24, 2.84, 9.149], [8.991, 2.382, 6.215], [5.299, 9.043, 7.114], [9.316, 6.219, 5.129], [4.553, 1.823, 12.841], [7.518, 0.728, 15.61], [4.609, 7.704, 7.697], [2.292, 5.009, 11.22], [5.857, 4.262, 9.803], [1.622, 0.273, 10.249], [9.418, 9.768, 7.476], [7.475, 2.15, 16.444], [7.037, 5.347, 9.598], [3.376, 6.185, 11.326], [4.516, 5.01, 9.253], [3.86, 3.095, 8.002], [1.38, 1.75, 6.574], [6.755, 5.609, 5.121], [2.822, 3.751, 12.122], [4.506, 7.722, 9.308], [10.026, 8.776, 5.128], [5.055, 3.831, 5.862], [9.009, 4.305, 12.215], [7.211, 9.99, 16.632], [8.08, 2.36, 7.569], [3.849, 7.682, 10.813], [9.727, 5.541, 11.508], [2.38, 8.379, 10.693], [10.437, 7.407, 7.326], [8.191, 1.344, 10.208], [5.292, 5.45, 5.795], [2.692, 6.386, 6.146], [2.732, 1.023, 9.294], [8.342, 5.941, 8.754], [4.855, 8.312, 11.859], [9.54, 5.634, 9.842], [0.071, 2.704, 6.487], [8.96, 0.892, 5.51], [2.035, 4.436, 9.708], [1.506, 8.351, 15.223], [0.855, 5.329, 11.834], [1.082, 9.282, 10.633], [9.948, 10.167, 5.978], [8.339, 5.241, 7.314], [8.464, 3.611, 5.296], [7.384, 1.691, 8.878], [6.419, 0.763, 14.429], [0.195, 8.25, 14.229], [5.366, 3.781, 11.321], [4.161, 2.634, 6.48], [5.199, 0.071, 7.629], [8.218, 5.172, 5.695], [0.951, 0.298, 5.976], [2.693, 2.35, 5.808], [10.4, 7.28, 5.696], [2.547, 5.174, 7.239], [3.906, 0.121, 8.607], [10.494, 8.697, 9.602], [8.208, 7.57, 8.595], [5.4, 6.366, 7.162], [3.919, 6.022, 5.112], [6.625, 0.3, 8.336], [1.715, 1.569, 8.137], [3.486, 1.995, 10.357], [4.995, 1.237, 6.503], [9.597, 8.398, 8.326], [3.162, 4.442, 8.567], [3.12, 7.67, 7.04], [1.366, 6.71, 5.294], [9.748, 8.456, 12.91], [0.812, 2.728, 16.667], [1.776, 9.746, 23.884], [1.777, 6.248, 23.888], [2.955, 4.968, 17.388], [3.891, 4.554, 19.817], [1.775, 2.746, 23.885], [6.55, 9.925, 18.529], [0.441, 4.729, 18.341], [3.824, 1.103, 19.724], [2.871, 8.192, 18.045], [2.847, 6.304, 19.77], [5.24, 4.469, 18.369], [9.026, 0.779, 14.966], [4.181, 4.498, 21.875], [8.341, 6.516, 19.124], [9.431, 4.504, 21.874], [2.927, 7.997, 23.46], [5.341, 9.8, 20.245], [0.191, 9.77, 20.224], [9.435, 7.996, 21.875], [2.86, 9.764, 19.99], [2.924, 0.996, 23.457], [6.702, 0.999, 22.071], [1.69, 6.415, 17.998], [0.341, 9.746, 22.355], [5.592, 6.248, 22.359], [4.084, 8.067, 19.716], [9.541, 7.967, 19.79], [9.428, 1.003, 21.872], [1.456, 4.498, 22.07], [9.468, 9.75, 23.823], [9.466, 2.751, 23.825], [5.393, 6.242, 20.217], [9.469, 6.248, 23.83], [5.712, 8.024, 18.365], [0.271, 7.981, 18.259], [1.469, 9.723, 18.45], [9.438, 4.656, 19.636], [6.706, 4.499, 22.069], [5.021, 2.958, 16.344], [10.295, 2.687, 19.926], [6.122, 5.904, 16.472], [4.178, 0.998, 21.875], [7.028, 6.248, 23.888], [4.218, 9.749, 23.832], [2.33, 1.064, 18.231], [6.314, 2.681, 18.018], [8.173, 0.998, 23.456], [2.63, 2.999, 19.712], [4.218, 6.246, 23.828], [8.178, 7.997, 23.459], [1.461, 7.997, 22.069], [2.924, 4.496, 23.459], [7.025, 2.75, 23.886], [6.708, 7.996, 22.071], [5.588, 2.749, 22.358], [7.027, 9.747, 23.885], [9.299, 0.818, 19.667], [2.931, 8.669, 14.567], [5.589, 9.747, 22.36], [8.19, 9.45, 19.597], [7.497, 1.302, 19.054], [0.338, 2.748, 22.356], [5.097, 0.882, 18.139], [8.176, 4.498, 23.458], [1.452, 0.997, 22.068], [0.266, 1.0, 15.846], [0.34, 6.249, 22.359], [5.201, 2.704, 20.188], [6.524, 6.068, 18.415], [4.183, 8.004, 21.878], [4.215, 2.748, 23.827], [0.069, 6.258, 20.341], [0.24, 9.475, 11.995], [7.725, 4.135, 18.691], [5.081, 7.433, 14.403], [1.212, 1.615, 14.254], [4.17, 5.063, 14.624], [8.341, 9.145, 13.076], [1.254, 2.842, 18.432], [1.675, 4.424, 14.789], [4.544, 4.752, 16.406], [6.518, 10.3, 11.857], [3.817, 0.804, 15.24], [1.478, 6.91, 16.01], [10.245, 0.502, 17.971], [6.408, 3.468, 14.092], [10.181, 1.828, 12.009], [1.259, 9.696, 16.224]]}, "structure_after_r2SCAN": {"cell_angstrom": [10.5, 10.5, 29.0], "elements": "O Si O Si O O O Si Si Si Si O O O O O O O Si O O O O O O O O Si Si O O O Si Si Si Si O O O O O Si O Si Si O O Si O O O Si Si Si O O Si O O O O O O O O O O Si Si O O Si O O O O Hf O Hf O Hf O O O O O O O Hf O O O O Hf O Hf Hf Hf Hf Hf O O O O O O O O Hf Hf O O O O O O O O Hf Hf O O Hf O Hf O O Hf O Hf O Hf O O Hf O Hf O Hf Hf O Hf O O O O O Ba O O O Ga Ba Ga Ba Ba O O Ba Ba O", "tags": "11100011011101111000110011011101001011001111000111100000000100000100000112211211111112122112122122112222121111211122211212222222211211212212112211111111111111111", "positions_angstrom": [[9.275, 7.06, 12.081], [3.945, 2.85, 11.643], [6.203, 2.838, 9.124], [8.991, 2.382, 6.215], [5.299, 9.043, 7.114], [9.316, 6.219, 5.129], [4.354, 1.9, 12.815], [7.316, 0.827, 15.435], [4.609, 7.704, 7.697], [2.301, 5.171, 11.185], [5.84, 4.261, 9.785], [1.684, 0.194, 10.233], [9.418, 9.768, 7.476], [7.185, 2.249, 16.254], [7.048, 5.323, 9.611], [3.508, 6.24, 11.338], [4.521, 5.024, 9.219], [3.86, 3.095, 8.002], [1.38, 1.75, 6.574], [6.755, 5.609, 5.121], [2.713, 3.86, 12.055], [4.668, 7.712, 9.299], [10.026, 8.776, 5.128], [5.055, 3.831, 5.862], [9.321, 4.308, 12.253], [6.977, 10.088, 16.436], [8.08, 2.36, 7.569], [3.871, 7.722, 10.716], [9.782, 5.619, 11.473], [2.39, 8.223, 10.303], [10.437, 7.407, 7.326], [8.139, 1.381, 10.2], [5.292, 5.45, 5.795], [2.692, 6.386, 6.146], [2.725, 1.02, 9.287], [8.342, 5.941, 8.754], [4.694, 8.512, 11.8], [9.556, 5.647, 9.817], [0.071, 2.704, 6.487], [8.96, 0.892, 5.51], [2.029, 4.57, 9.687], [1.183, 8.368, 15.112], [0.932, 5.766, 11.744], [1.163, 9.186, 10.542], [9.948, 10.167, 5.978], [8.339, 5.241, 7.314], [8.464, 3.611, 5.296], [7.364, 1.704, 8.862], [6.286, 0.85, 14.203], [-0.195, 8.286, 14.215], [5.302, 3.796, 11.297], [4.161, 2.634, 6.48], [5.199, 0.071, 7.629], [8.218, 5.172, 5.695], [0.951, 0.298, 5.976], [2.693, 2.35, 5.808], [10.4, 7.28, 5.696], [2.547, 5.174, 7.239], [3.906, 0.121, 8.607], [10.432, 8.733, 9.622], [8.208, 7.57, 8.595], [5.4, 6.366, 7.162], [3.919, 6.022, 5.112], [6.625, 0.3, 8.336], [1.715, 1.569, 8.137], [3.416, 2.066, 10.312], [4.995, 1.237, 6.503], [9.597, 8.398, 8.326], [3.162, 4.442, 8.567], [3.12, 7.67, 7.04], [1.366, 6.71, 5.294], [9.698, 8.514, 12.723], [0.378, 2.86, 16.505], [1.376, 9.829, 23.642], [1.378, 6.331, 23.646], [2.584, 4.955, 17.379], [3.5, 4.635, 19.552], [1.375, 2.828, 23.642], [6.198, 9.994, 18.29], [0.036, 4.815, 18.13], [3.458, 1.17, 19.47], [2.521, 8.243, 17.861], [2.468, 6.392, 19.614], [4.895, 4.539, 18.151], [8.842, 0.899, 14.825], [3.782, 4.581, 21.633], [7.98, 6.594, 18.842], [9.031, 4.586, 21.631], [2.527, 8.079, 23.218], [4.976, 9.876, 19.999], [-0.19, 9.838, 20.003], [9.035, 8.079, 21.633], [2.499, 9.85, 19.782], [2.524, 1.079, 23.215], [6.302, 1.082, 21.829], [1.299, 6.48, 17.872], [-0.059, 9.829, 22.113], [5.192, 6.33, 22.117], [3.741, 8.138, 19.487], [9.148, 8.044, 19.551], [9.028, 1.085, 21.63], [1.056, 4.581, 21.828], [9.068, 9.833, 23.581], [9.066, 2.833, 23.582], [5.024, 6.326, 19.957], [9.069, 6.331, 23.588], [5.357, 8.103, 18.098], [-0.092, 8.058, 18.046], [1.117, 9.777, 18.272], [9.042, 4.746, 19.416], [6.306, 4.582, 21.827], [4.687, 3.008, 16.155], [9.915, 2.772, 19.705], [5.73, 5.902, 16.212], [3.778, 1.08, 21.632], [6.629, 6.33, 23.645], [3.819, 9.832, 23.59], [1.968, 1.129, 17.956], [5.966, 2.753, 17.823], [7.773, 1.081, 23.214], [2.246, 3.045, 19.52], [3.819, 6.328, 23.586], [7.778, 8.08, 23.216], [1.061, 8.08, 21.826], [2.524, 4.578, 23.216], [6.625, 2.833, 23.643], [6.309, 8.079, 21.828], [5.188, 2.832, 22.116], [6.627, 9.829, 23.643], [8.922, 0.893, 19.457], [2.574, 8.674, 14.388], [5.189, 9.83, 22.117], [7.814, 9.534, 19.381], [7.125, 1.374, 18.848], [-0.061, 2.831, 22.113], [4.742, 0.932, 17.887], [7.776, 4.581, 23.216], [1.053, 1.08, 21.826], [0.047, 1.061, 15.773], [-0.059, 6.332, 22.117], [4.821, 2.771, 19.928], [6.156, 6.148, 18.146], [3.784, 8.086, 21.635], [3.815, 2.83, 23.585], [-0.309, 6.347, 20.095], [0.536, 9.219, 12.004], [7.354, 4.219, 18.46], [4.618, 7.344, 14.182], [1.09, 1.595, 14.213], [3.627, 5.08, 14.509], [8.529, 9.566, 12.564], [0.882, 2.977, 18.241], [1.143, 4.456, 14.531], [4.088, 4.764, 16.246], [6.336, 10.474, 11.74], [3.56, 0.775, 15.071], [1.18, 6.916, 15.875], [9.895, 0.564, 17.784], [6.162, 3.554, 14.092], [9.928, 1.464, 12.101], [0.974, 9.712, 16.099]]}, "run_times": ["melt and quench of 2 cells with the learned potential PET-MAD, 64 runs (161 atoms): 2,061 to 5,702 s each on 4 vCPUs (AMD EPYC, Intel Xeon).", "r²SCAN relaxation, 128 runs (161 atoms): 118 to 1,322 s each on 16 vCPUs (AMD EPYC, Intel Xeon).", "HSE06 single point, 4 runs (161 atoms): 533 to 965 s each on 16 vCPUs (AMD EPYC, Intel Xeon)."]}